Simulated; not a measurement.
{"formula": "Nb3Mn8Ga", "space_group": "P3m1", "property": "relaxed structure and formation energy", "method": {"name": "r²SCAN", "program": "dft", "known_error": "On magnetic metals in our tests, it missed measured formation enthalpies by 0.08 eV per atom and volumes by 2% on average. Its competing phases and elements may have used any of our builds. Put on one zero, their energies agreed within 0.13 meV per atom in nine of ten, but about one magnetic run in fifty ended in another state."}, "notes": ["A learned potential took the relaxation's first steps, and DFT finished it. No distortion of lower symmetry was looked for, except any that an order of spins or orbitals brings, so the crystal may be unstable against one.", "The hull is built from a list of measured and predicted phases of these elements, in the same method. Most of those were relaxed by a learned potential and then loosely by DFT, which in a few left the potential's cell as it was.", "In our tests the cohesive energies of 22 transition metals missed by 0.4 eV per atom on average, and a compound carries its elements' errors in proportion.", "The states at the Fermi level are averaged over about 0.1 eV.", "A label such as Nb1 counts that element's sites, in the structure's order.", "The formation energy is relative to bcc Nb, antiferromagnetic δ-Mn (lower in r²SCAN than its usual form) and α-Ga.", "Our list of phases has no other structure of this formula, so none was compared.", "A non-collinear magnetic order, of which none was calculated, may be lower.", "r²SCAN can give a metal moments that are too large, or that the real one lacks, and can choose the wrong order."], "caution": "Some of these results are doubtful; see the notes after them.", "values": {"formation_energy_eV_per_atom": -0.041, "energy_above_hull_meV_per_atom": 66, "cohesive_energy_eV_per_atom": 4.04, "band_gap_eV": 0.0, "states_at_fermi_level_per_eV_per_atom": 0.76, "unenhanced_sommerfeld_coefficient_mJ_per_K2_per_mol_of_atoms": 1.8, "density_g_per_cm3": 7.62, "volume_Å3_per_atom": 14.31, "magnetic_order": "antiferromagnetic", "kind_of_order_is_decided_in_this_method": true, "net_moment_μB_per_formula_unit": 0.0, "dimensions_of_bonding": 3, "is_polar": true, "nearest_neighbours_Å": {"Mn–Mn": 2.42, "Nb–Nb": 2.82, "Mn–Ga": 2.84, "Nb–Mn": 2.87}, "neighbours": {"Nb1": "1 Nb at 2.82 Å, 12 Mn (6 at 2.87, 3 at 2.90 and 3 at 2.94 Å) and 3 Ga at 3.08 Å", "Nb2": "4 Nb (1 at 2.82 and 3 at 3.12 Å) and 12 Mn (6 at 2.87, 3 at 2.93 and 3 at 2.94 Å)", "Nb3": "12 Mn (6 at 2.87, 3 at 2.94 and 3 at 2.95 Å), 1 Ga at 2.88 Å and 3 Nb at 3.12 Å", "Mn1": "6 Mn (3 at 2.47 and 3 at 2.50 Å) and 6 Nb (3 at 2.94 and 3 at 2.95 Å) [icosahedron]", "Mn2": "6 Mn (3 at 2.47 and 3 at 2.48 Å), 3 Ga at 2.93 Å and 3 Nb at 2.94 Å [icosahedron]", "Mn3": "6 Mn at 2.43 to 2.57 Å, 1 Ga at 2.84 Å and 5 Nb (4 at 2.87 and 1 at 2.94 Å) [icosahedron]", "Mn4": "6 Mn at 2.42 to 2.58 Å, 4 Nb (2 at 2.87, 1 at 2.90 and 1 at 2.93 Å) and 2 Ga at 2.90 Å [icosahedron]", "Ga": "12 Mn (3 at 2.84, 6 at 2.90 and 3 at 2.93 Å) and 4 Nb (1 at 2.88 and 3 at 3.08 Å)"}, "lowest_mixture_of_other_formulas": [{"formula": "Mn", "share_of_atoms": 0.417}, {"formula": "NbMn2", "space_group": "Ama2", "share_of_atoms": 0.375, "formation_energy_eV_per_atom": -0.037}, {"formula": "Nb3Ga2", "space_group": "P4/mbm", "share_of_atoms": 0.208, "formation_energy_eV_per_atom": -0.449, "structure_is_from": "the Materials Project"}], "energy_above_that_mixture_meV_per_atom": 66}, "structure": {"cell": {"a": 5, "c": 7.933}, "sites": [["Nb", "1a", 0, 0, 0], ["Nb", "1a", 0, 0, 0.3555], ["Nb", "1b", "1/3", "2/3", 0.5032], ["Mn", "1c", "2/3", "1/3", 0.4263], ["Mn", "1c", "2/3", "1/3", 0.9275], ["Mn", "3d", 0.4951, 0.5049, 0.1778], ["Mn", "3d", 0.8386, 0.1614, 0.6798], ["Ga", "1b", "1/3", "2/3", 0.866]], "relaxed_in": "r²SCAN", "before_relaxation": {"source": "a calculated one, made by putting other elements into a structure from the Materials Project or the Crystallography Open Database and relaxing it with the learned potential PET-OMat", "space_group": "P3m1", "cell": {"a": 4.76, "c": 7.913}, "sites": [["Nb", "1a", 0, 0, 0], ["Nb", "1a", 0, 0, 0.3778], ["Nb", "1b", "1/3", "2/3", 0.5194], ["Mn", "1c", "2/3", "1/3", 0.4344], ["Mn", "1c", "2/3", "1/3", 0.9435], ["Mn", "3d", 0.4928, 0.5072, 0.1914], ["Mn", "3d", 0.8372, 0.1628, 0.6945], ["Ga", "1b", "1/3", "2/3", 0.8813]]}}, "notes_on_the_results": {"notes": ["In its magnetic order, a distortion strains the crystal by up to 1.4% and shifts atoms by up to 0.10 Å, which is averaged out in the structure that is given."]}, "run_times": {"relaxation_and_ground_state": ["The learned potential PET-OMat, first guess at the structure, which DFT may not use (12 atoms): 9 s on 4 vCPUs (Intel Xeon).", "r²SCAN single point, 2 runs (12 atoms, spin-polarised): 90 s (288 k-points, light settings) and 2.5 min (75 k-points) on 4 vCPUs (AMD EPYC).", "r²SCAN single point (12 atoms, 288 k-points, spin-polarised, light settings): 2.8 min on 16 vCPUs (AMD EPYC).", "r²SCAN relaxation, 5 runs (spin-polarised): from 32 s (12 atoms, 288 k-points, 7 steps) to 1.8 min (12 atoms, 288 k-points, 8 steps) on 16 vCPUs (AMD EPYC), summing to 5.6 min.", "r²SCAN single point, 21 runs (12 atoms, light settings): from 15 s (320 k-points) to 1.8 min (288 k-points, spin-polarised) on 4 vCPUs (AMD EPYC), summing to 14 min.", "r²SCAN single point, 51 runs (spin-polarised): from 13 s (12 atoms, 384 k-points, light settings) to 2.1 min (12 atoms, 320 k-points, light settings) on 16 vCPUs (AMD EPYC), summing to 30 min.", "r²SCAN single point, with its SCF unconverged (12 atoms, 288 k-points, spin-polarised, light settings): 5.9 min on 4 vCPUs (AMD EPYC).", "r²SCAN single point with band energies (24 atoms, 280 k-points, bands at 195 k-points, spin-polarised): 2.4 min on 16 vCPUs (AMD EPYC).", "Together these used 12 vCPU-hours."]}}